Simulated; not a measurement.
{"formula": "Ac3CoMn2O9", "space_group": "P-3m1", "property": "magnetic ground state among collinear orders", "method": {"name": "r²SCAN+U (U = 2.3 eV on Co and 1.7 eV on Mn)", "program": "dft", "known_error": "On oxides and halides with a U in our tests, it told rightly whether a magnet has a net moment or is an antiferromagnet in 158 of 184, missed measured ordered moments by 0.3 μB on average, and gave an order to 10 of 11 that really have none."}, "notes": ["The moments are spins alone, and a site's is that within a sphere whose radius is about 0.4 of its atom's shortest bond.", "The values with spin–orbit coupling rest on a further run, with no atom moved and the spins started along c. All the others leave it out.", "The polarisation is averaged over about 0.1 eV."], "caution": "Some of these results are doubtful; see the notes after them.", "structure": {"cell": {"a": 5.589, "c": 6.842}, "sites": [["Co", "1a", 0, 0, 0], ["Mn", "2d", "1/3", "2/3", 0.3336], ["Ac", "1b", 0, 0, 0.5], ["Ac", "2d", "1/3", "2/3", 0.838], ["O", "3f", 0.5, 0, 0.5], ["O", "6i", 0.1698, 0.8302, 0.1707]], "relaxed_in": "r²SCAN+U (U = 2.3 eV on Co and 1.7 eV on Mn)", "starting_structure": "a calculated one from the Alexandria database"}, "values": {"magnetic_order": "ferromagnetic", "kind_of_order_is_decided_in_this_method": true, "net_moment_μB_per_formula_unit": 10.0, "magnetisation_T": 0.63, "site_moments_μB": {"Co": 2.41, "Mn": 3.21}, "spin_polarisation_at_fermi_level_percent": 100, "whole_band_gap_of_the_insulating_spin_eV": 2.59, "with_spin_orbit": {"sizes_of_spin_moments_μB": {"Co": 2.41, "Mn": 3.21}, "net_spin_moment_μB_per_formula_unit": 9.99}, "without_it_on_the_same_k_points": {"sizes_of_spin_moments_μB": {"Co": 2.41, "Mn": 3.22}, "net_spin_moment_μB_per_formula_unit": 10.0}, "list_of_orders": [{"order": "parallel spins", "energy_meV_per_magnetic_atom": 0}, {"order": "spins opposed in 1/6 of the Mn–Mn pairs at 3.95 Å and 1/6 of the Co–Mn pairs at 3.95 Å", "energy_meV_per_magnetic_atom": 39}, {"order": "spins opposed in none of the Mn–Mn pairs at 3.95 Å and half of the Co–Mn pairs at 3.95 Å", "energy_meV_per_magnetic_atom": 90}, {"order": "Co opposed to Mn (spins opposed in none of the Mn–Mn pairs at 3.95 Å and all of the Co–Mn pairs at 3.95 Å)", "energy_meV_per_magnetic_atom": 169}, {"order": "spins opposed in all of the Mn–Mn pairs at 3.95 Å and all of the Co–Mn pairs at 3.95 Å", "energy_meV_per_magnetic_atom": 317}]}, "ground_state": {"method": "r²SCAN+U", "program": "dft", "energy_above_hull_meV_per_atom": 18}, "notes_on_the_results": {"notes": ["By their coarse meshes of k-points, the list's energies can be several meV off.", "The pairs that O bridges at over 140° are Mn–O–Mn at 3.94 Å (180°) and 3.96 Å (180°); and Co–O–Mn at 3.95 Å (180°).", "This is the lowest state found from 11 collinear starts. The list's distances and energies, per Co or Mn atom, are from rougher runs with fewer k-points, on the structure relaxed from parallel spins. With the two compared states relaxed and with the full k-points, the best other state of short period (spins opposed in 2/3 of the Mn–Mn pairs at 3.95 Å and 1/3 of Co–Mn at 3.95 Å) lies 42 meV per Co or Mn atom higher. An order that turns over less often, as with two layers up and two down, or unevenly, as with one spin in four, lies closer to parallel spins, at +39 meV per Co or Mn atom in the rougher runs, but isn't counted as the best other state. The list leaves out further states, from +92 up.", "The best other state, which lay at +93 meV per Co or Mn atom in the rougher runs, has relaxed into a structure that differs from the ground state's by a strain of up to 1.5% and shifts of up to 0.05 Å. A start with parallel spins that is relaxed from there reaches no clearly lower form.", "The electrons with a U may settle in several states, and this is the lowest that a search found in this cell. The orbitals with a U have less symmetry than the starting structure, and the atoms were free to follow.", "It is a half-metal, with its gap in the minority spin.", "The crystal comes out as a metal with its U, which suits insulators: a U favours moments, and an order of charges or orbitals that would open a gap can be missed."]}}